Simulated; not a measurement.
{"formula": "SrMg9Ga2", "space_group": "I4_1/amd", "property": "optical response and colour of a metal", "method": {"name": "r²SCAN", "program": "dft", "known_error": "In our tests on 21 metals, its reflectance near 633 nm missed the measured one by 4 percentage points in the median, but by 19 to 28 in copper, TiN and AuAl₂, and in an earlier test by 38 in VN."}, "notes": ["The spectrum is that of independent particles, without local fields or spin–orbit coupling. The free electrons' damping isn't calculated, but taken as 0.1 eV. The transitions between bands are smeared by 0.1 eV, and their lifetimes, which would smooth peaks and dips, are left out.", "A reflectance is a flat surface's at normal incidence, and the colour is that of its mirror reflection in daylight. They and ε are means over polarisations. The film is free-standing and has that mean ε, and the sunlight is AM1.5G. The sphere is far smaller than the wavelength, and a value for a range is a mean over photon energy.", "The lowest plasmon is taken as the first energy at which ε₁ rises through zero with an ε₂ under 2, or under 5 if that zero is sharp. The strongest peak of energy loss can lie far higher. Over 8 eV ε₁ often grazes zero, so the plasmon can be many eV wide, and another zero could have counted. Its energy hasn't been tested against measurement."], "values": {"unscreened_plasma_energy_of_free_electrons_eV": 3.37, "least_unscreened_plasma_energy_over_polarisations_eV": 3.15, "polarisation_of_plasmon_and_onset": "along c", "lowest_plasmon_eV": 11.15, "interband_onset_eV": null, "reflectance_percent": {"450 nm": 79, "550 nm": 76, "633 nm": 77, "650 nm": 77}, "permittivity_at_633_nm": {"ε1": -22, "ε2": 23}, "interband_ε2": {"0.5 eV": 87, "0.75 eV": 71, "1 eV": 80, "1.25 eV": 59, "1.5 eV": 42, "2 eV": 22, "3 eV": 6.8, "5 eV": 1.6}, "plasmonic_quality_−ε1/ε2_at_633_nm": 0.97, "colour_CIELAB": {"L*": 90, "a*": 0, "b*": -2, "C*": 2}, "sunlight_absorbed_by_an_opaque_piece_percent": 24, "daylight_through_a_10_nm_film_percent": 17, "width_of_hyperbolic_range_eV": 0.0, "absorption_of_a_small_sphere_in_water_um2_per_um3": {"400 to 700 nm": 9.5, "700 to 1350 nm": 2.4}, "mean_interband_ε2_from_800_to_2500_nm": 66}, "structure": {"origin_choice": 2, "cell": {"a": 12.046, "c": 7.703}, "sites": [["Sr", "4a", 0, 0.75, 0.125], ["Mg", "4b", 0, 0.25, 0.375], ["Mg", "32i", 0.1231, 0.0502, 0.1857], ["Ga", "8d", 0, 0, 0.5]], "relaxed_in": "r²SCAN", "starting_structure": "a calculated one from the Alexandria database"}, "ground_state": {"method": "r²SCAN", "program": "dft", "energy_above_hull_meV_per_atom": 31, "magnetic_order": "none"}, "notes_on_the_results": {"notes": ["The free electrons' plasma energy is 3.37 eV (3.1 across c and 3.8 along c). The plasmon is given for light polarised along c, where the crystal conducts best. That polarisation's ε₁ first rises through zero at 0.81 eV, but with an ε₂ of 53 that is too damped to count as a plasmon. The lowest zero that is sharp, or has little loss, is the plasmon at 11.15 eV.", "For light polarised along c, the ε₂ of the transitions between bands is already over 1 at 0.3 eV, the lowest energy that is looked at, so no onset is given. A clear window, in which it stays under 1 just above the plasmon, is looked for only where the plasmon lies under 5 eV.", "At 633 nm, depending on the polarisation, it reflects 77% across c and 75% along c, a contrast of 2 points.", "The absorption of a small sphere of it in water has no strong, clear peak between 0.5 and 5 eV, but rises to 272 μm² per μm³ by 5 eV. The sphere's plasmon needs ε₁ near −3.5 and a small ε₂.", "From 0.67 eV to 0.81 eV, ε₁ is negative for one polarisation and positive for another, and that is the widest of several such stretches. But to count as hyperbolic it has to be larger in size than ε₂ in both, and no such range is 0.05 eV wide. Within that stretch it comes nearest at 0.72 eV, where ε is 1.5 + 83i across c and −10 + 56i along c."]}, "run_times": {"this_property": ["r²SCAN single point with independent-particle optics (24 atoms, 108 k-points, 54-point k-mesh for the optics, 294 bands, k·p interpolation between the k-points): 86 s on 16 vCPUs (Intel Xeon)."]}}